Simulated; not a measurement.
{"formula": "AgIn5", "space_group": "Cmmm", "property": "optical response and colour of a metal", "method": {"name": "r²SCAN", "program": "dft", "known_error": "In our tests on 21 metals, its reflectance near 633 nm missed the measured one by 4 percentage points in the median, but by 19 to 28 in copper, TiN and AuAl₂, and in an earlier test by 38 in VN."}, "notes": ["The spectrum is that of independent particles, without local fields or spin–orbit coupling. The free electrons' damping isn't calculated, but taken as 0.1 eV. The transitions between bands are smeared by 0.1 eV, and their lifetimes, which would smooth peaks and dips, are left out.", "A reflectance is a flat surface's at normal incidence, and the colour is that of its mirror reflection in daylight. They and ε are means over polarisations. The film is free-standing and has that mean ε, and the sunlight is AM1.5G. The sphere is far smaller than the wavelength, and a value for a range is a mean over photon energy.", "The lowest plasmon is taken as the first energy at which ε₁ rises through zero with an ε₂ under 2, or under 5 if that zero is sharp. The strongest peak of energy loss can lie far higher. Over 8 eV ε₁ often grazes zero, so the plasmon can be many eV wide, and another zero could have counted. Its energy hasn't been tested against measurement."], "caution": "The crystal's structure or ground state is in some doubt; see the notes after the results.", "values": {"unscreened_plasma_energy_of_free_electrons_eV": 9.18, "least_unscreened_plasma_energy_over_polarisations_eV": 8.99, "polarisation_of_plasmon_and_onset": "none, as they are those of the mean ε", "lowest_plasmon_eV": 11.11, "interband_onset_eV": null, "reflectance_percent": {"450 nm": 89, "550 nm": 89, "633 nm": 89, "650 nm": 89}, "permittivity_at_633_nm": {"ε1": -40, "ε2": 16}, "interband_ε2": {"0.5 eV": 74, "0.75 eV": 98, "1 eV": 59, "1.25 eV": 43, "1.5 eV": 34, "2 eV": 14, "3 eV": 4.6, "5 eV": 1.4}, "plasmonic_quality_−ε1/ε2_at_633_nm": 2.5, "colour_CIELAB": {"L*": 96, "a*": 0, "b*": 0, "C*": 0}, "sunlight_absorbed_by_an_opaque_piece_percent": 11, "daylight_through_a_10_nm_film_percent": 15, "width_of_hyperbolic_range_eV": 0.0, "absorption_of_a_small_sphere_in_water_um2_per_um3": {"400 to 700 nm": 4.2, "700 to 1350 nm": 1.1}, "mean_interband_ε2_from_800_to_2500_nm": 63}, "structure": {"cell": {"a": 4.609, "b": 13.727, "c": 4.595}, "sites": [["Ag", "2a", 0, 0, 0], ["In", "2c", 0.5, 0, 0.5], ["In", "4i", 0, 0.3398, 0], ["In", "4j", 0, 0.161, 0.5]], "relaxed_in": "r²SCAN", "starting_structure": "a calculated one from the Alexandria database"}, "ground_state": {"method": "r²SCAN", "program": "dft", "energy_above_hull_meV_per_atom": 71, "magnetic_order": "none"}, "notes_on_the_results": {"notes": ["The free electrons' plasma energy is 9.18 eV (9.1 along a, 9.0 along b and 9.4 along c). With the transitions between bands, the lowest plasmon lies at 11.11 eV, where the mean ε₁ rises through zero and ε₂, with the free electrons' part, is 0.29.", "The mean ε₂ of the transitions between bands is already over 1 at 0.3 eV, the lowest energy that is looked at, so no onset is given. A clear window, in which it stays under 1 just above the plasmon, is looked for only where the plasmon lies under 5 eV.", "The absorption of a small sphere of it in water has no strong, clear peak between 0.5 and 5 eV, but rises to 165 μm² per μm³ by 5 eV. The sphere's plasmon needs ε₁ near −3.5 and a small ε₂.", "The remaining notes are on the crystal's structure and ground state.", "Another structure of this formula, one from Alexandria in space group P4/mmm, lies 23 meV per atom below the crystal."]}, "run_times": {"this_property": ["r²SCAN single point with independent-particle optics (6 atoms, 400 k-points, 100-point k-mesh for the optics, 85 bands, k·p interpolation between the k-points): 66 s on 4 vCPUs (Intel Xeon)."]}}